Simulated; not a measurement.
{"formula": "TeO3", "space_group": "P6_322", "property": "lattice thermal conductivity", "of": {"temperature_K": 300}, "method": {"name": "the phonons' Boltzmann equation with three-phonon, four-phonon and isotope scattering, and wave-like tunnelling between branches, on forces from r²SCAN", "program": "The DFT code, phono3py 4.13 and FourPhonon 1.3, with our own scripts for the force constants", "known_error": "In our test of r²SCAN near 300 K on 44 crystals that are bonded in three dimensions, it lay typically 13% above single crystals' measured values and 50% above polycrystals', and one in ten was off by a factor of 2."}, "notes": ["The conductivity is a mean over directions, for the perfect lattice as it is at 0 K, whether or not that survives to this temperature.", "The force constants were fitted to the forces in 108 randomly displaced supercells, with Born charges found by perturbation theory with r²SCAN.", "The strongest bonds set the cubic forces' share, which says little of a loosely held atom.", "The carriers' medians are weighted by the heat that each mode carries, and that of the free path needn't be the product of the other two. These medians follow whichever modes still carry the heat, so more scattering can raise them.", "The carriers' speed along a direction is only its part that way, and the figures that name no direction are of the mean.", "Branches are counted from the lowest at each wavevector.", "The phonons' mesh has 1,331 wavevectors, and a listed mode's share of the heat is that of all its equivalent wavevectors together. The modes nearest Γ also stand for the longer waves that the mesh misses, so their shares, and those of the lowest frequencies, depend on the mesh.", "The grains' walls are taken to scatter every phonon. The values by axis within one grain include tunnelling.", "Wavevectors q are in the reciprocal axes of the conventional cell.", "The values leave out spin–orbit coupling."], "values": {"conductivity_W_per_m_K": 46, "conductivity_by_axis_W_per_m_K": {"a": 33, "b": 33, "c": 70}, "isotopically_pure_conductivity_W_per_m_K": 48, "conductivity_in_100_nm_grains_W_per_m_K": 21, "conductivity_by_axis_within_one_100_nm_grain_W_per_m_K": {"a": 13, "b": 13, "c": 37}, "frequency_below_which_heat_is_carried_in_100_nm_grains_cm-1": {"50%": 134, "90%": 270}, "percent_of_heat_by_the_lowest_three_branches_in_100_nm_grains": 80, "lattice_thermal_diffusivity_mm2_per_s": 17, "isochoric_heat_capacity_MJ_per_m3_K": 2.7, "heat_carriers": {"median_free_path_nm": 120, "median_speed_km_per_s": 3.8, "median_lifetime_ps": 26, "percent_of_heat_capacity_that_carries_half_the_heat": 1.9}, "heat_carriers_along_the_best_direction": {"median_speed_km_per_s": 3.3, "median_lifetime_ps": 19, "percent_of_heat_capacity_that_carries_half_the_heat": 2.2}, "heat_carriers_along_the_worst_direction": {"median_speed_km_per_s": 2.9, "median_lifetime_ps": 43, "percent_of_heat_capacity_that_carries_half_the_heat": 0.53}, "frequency_below_which_heat_is_carried_cm-1": {"50%": 98, "90%": 191}, "percent_of_heat_by_frequency_cm-1": {"0 to 50": 22, "50 to 100": 30, "100 to 150": 27, "150 to 200": 13, "200 to 250": 2, "250 to 300": 3, "over 300": 3}, "percent_of_heat_by_branch": {"1": 30, "2": 28, "3": 33, "4": 2, "5": 1, "6": 1, "7 to 24": 6}, "modes_that_carry_the_most_heat": [{"branch": 3, "at": "q = (1/11, 0, 0)", "equivalent_wavevectors": 6, "frequency_cm-1": 46, "speed_km_per_s": 6.1, "lifetime_ps": 180, "percent_of_heat": 5.8}, {"branch": 1, "at": "q = (1/11, 0, 1/11)", "equivalent_wavevectors": 12, "frequency_cm-1": 38, "speed_km_per_s": 3.6, "lifetime_ps": 210, "percent_of_heat": 4.1}, {"branch": 3, "at": "q = (1/11, 0, 1/11)", "equivalent_wavevectors": 12, "frequency_cm-1": 73, "speed_km_per_s": 7.1, "lifetime_ps": 52, "percent_of_heat": 3.8}, {"branch": 1, "at": "q = (1/11, 0, 0)", "equivalent_wavevectors": 6, "frequency_cm-1": 26, "speed_km_per_s": 3.5, "lifetime_ps": 300, "percent_of_heat": 3.1}, {"branch": 3, "at": "q = (0, 0, 1/11)", "equivalent_wavevectors": 2, "frequency_cm-1": 49, "speed_km_per_s": 7.1, "lifetime_ps": 190, "percent_of_heat": 2.7}, {"branch": 2, "at": "q = (1/11, 0, 1/11)", "equivalent_wavevectors": 12, "frequency_cm-1": 43, "speed_km_per_s": 4.5, "lifetime_ps": 77, "percent_of_heat": 2.2}, {"branch": 2, "at": "q = (1/11, 0, 0)", "equivalent_wavevectors": 6, "frequency_cm-1": 36, "speed_km_per_s": 4.9, "lifetime_ps": 79, "percent_of_heat": 1.6}, {"branch": 2, "at": "q = (2/11, 1/11, 1/11)", "equivalent_wavevectors": 24, "frequency_cm-1": 85, "speed_km_per_s": 4.5, "lifetime_ps": 38, "percent_of_heat": 1.5}], "heat_capacity_weighted_anharmonic_linewidth_percent_of_frequency": 0.7, "cubic_forces_at_classical_thermal_displacements_percent_of_harmonic": 13, "four_phonon_percent_of_heat_carrying_phonons_scattering": 2, "tunnelling_percent_of_conductivity": 0}, "structure": {"cell": {"a": 4.77, "c": 4.45}, "sites": [["Te", "2c", "1/3", "2/3", 0.25], ["O", "6g", 0.3395, 0, 0]], "relaxed_in": "r²SCAN", "starting_structure": "a calculated one from the Open Quantum Materials Database"}, "ground_state": {"method": "r²SCAN", "program": "dft", "energy_above_hull_meV_per_atom": 76, "magnetic_order": "none"}, "notes_on_the_results": {"notes": ["The conductivity would be 2% higher without four-phonon scattering, and 1% lower in the relaxation-time approximation.", "Our own correction for the longest sound waves, which phono3py's mesh samples poorly, gives 11% of the conductivity.", "By the fitted force constants, the lowest optical mode at Γ is 220 cm⁻¹, with 81% of its kinetic energy on O and 19% on Te; and the lowest mode of the waves that double the cell, at M, is 93 cm⁻¹, moving the atoms mostly perpendicular to c, with 82% of its kinetic energy on Te and 18% on O. A mode can be low because its atoms are heavy, so these shares needn't show which atom is held most loosely.", "A separate calculation of its harmonic spectrum, by frozen waves, found no imaginary mode at its own wavevectors.", "The remaining notes are on the crystal's structure and ground state.", "The crystal lies 76 meV per atom above another structure of this formula, a measured one (COD 7035629) in space group R-3c.", "At its size, the gap in r²SCAN is typically 20 to 40% too narrow, by our tests, and can be under half the real one."]}, "run_times": {"this_property": ["Drawing of randomly displaced supercells: 1 s on 4 vCPUs (Intel Xeon).", "r²SCAN single point, 104 runs: from 9 s (24 atoms, 24 k-points) to 33 s (40 atoms, 16 k-points) on 4 vCPUs (Intel Xeon), summing to 36 min.", "r²SCAN single point, 8 runs: from 8 s (24 atoms, 60 k-points) to 12 s (40 atoms, 18 k-points) on 16 vCPUs (Intel Xeon), summing to 80 s.", "r²SCAN DFPT permittivity and Born charges with their ground state (8 atoms, 7×7×7 k-mesh, further k-points of its own for the field's response): 22 s on 16 vCPUs (Intel Xeon).", "phono3py and FourPhonon, phonon Boltzmann transport with three-phonon scattering and randomly sampled four-phonon processes, after a fit of force constants to given forces (8 atoms, 1,331 three-phonon q-points): 2.1 min on 16 vCPUs (Intel Xeon).", "Together these used 3.4 vCPU-hours."]}}